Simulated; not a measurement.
{"formula": "Ac6ReO12", "space_group": "R-3", "property": "a calculation that gave no result", "of": {"calculation": "magnetocrystalline anisotropy", "settings": {"functional": "r2SCAN", "self-consistent": false}}, "method": {"name": "magnetocrystalline anisotropy, for the crystal as relaxed in r²SCAN", "program": "dft"}, "notes": ["The remaining notes are on the crystal's structure and ground state.", "The magnetic orders were compared without spin–orbit coupling, which is strong on Re, and can change which is lowest.", "r²SCAN can choose the wrong magnetic order, or give one to a crystal that really has none."], "caution": "The crystal's structure or ground state is in some doubt; see the notes after the results.", "structure": {"cell": {"a": 10.646, "c": 10.222}, "sites": [["Ac", "18f", 0.0496, 0.2555, 0.6514], ["Re", "3a", 0, 0, 0], ["O", "18f", 0.0394, 0.171, 0.8979], ["O", "18f", 0.0404, 0.2289, 0.4062]], "relaxed_in": "r²SCAN", "starting_structure": "a calculated one from the Alexandria database"}, "ground_state": {"method": "r²SCAN", "program": "dft", "energy_above_hull_meV_per_atom": 41, "magnetic_order": "ferromagnetic", "kind_of_order_is_decided_in_this_method": false}, "notes_on_the_results": {"notes": ["The anisotropy is not settled, since the spins' response to spin–orbit coupling could not be solved in second variation. Self-consistent runs, which don't need that response, weren't made.", "The remaining notes are on the crystal's structure and ground state.", "The magnetic order is undecided, since the lowest states are too close to rank with confidence. The spins lie 7.0 Å or more apart and hardly couple, so they would be paramagnetic at all but the lowest temperatures.", "The gap depends on the order: in r²SCAN and on the same k-points, another state, with opposed spins and no net moment, has a gap that is 0.06 eV wider.", "Without a U, the gap in r²SCAN of a compound with moments on an open d shell can be several times too narrow."]}, "run_times": {"this_calculation": ["r²SCAN single point with force-theorem magnetic anisotropy, stopped by an error (19 atoms, 54 k-points, spin-polarised): 71 s on 16 vCPUs (Intel Xeon).", "r²SCAN single point (19 atoms, 54 k-points, spin-polarised): 2.1 min on 4 vCPUs (Intel Xeon).", "pymatgen, Ewald sums of magnetic dipoles: 1 s on 4 vCPUs (Intel Xeon).", "Together these used 28 vCPU-minutes."]}}